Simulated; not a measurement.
{"formula": "CrRhIr2", "space_group": "Ama2", "property": "orbital make-up of the electronic states", "method": {"name": "r²SCAN, with Löwdin's projections of the states", "program": "our DFT code", "known_error": "In our tests on 61 crystals, our DFT code and VASP agreed within 0.05 eV on a centre and 1 point on a share nine times in ten, but another choice of orbitals often changes a share by 10 to 60% of itself, and typically moves a centre by 0.1 eV, or by 0.3 for an early metal's d and 0.7 for a metal's p."}, "notes": ["Our DFT code projects the states on free atoms' orbitals, made orthogonal by Löwdin's method, and our own script averages over energy, so counts and shares are approximate.", "A shell's centre is the mean energy of the middle 80% of its filled states, over all its element's atoms, and its marks are the means around their 10% and 90% points. Its count includes its share of the bonds, so a formally empty shell has one too.", "Energies are from the Fermi level, and states are counted down to −12 eV, or −17 for Cr 3d. A shell may have gaps between its marks, so its centre is a mean and needn't be a level. Weight in a distant band can pull a mark far out, and the centre too.", "Densities of states are of both spins, and are converged to about 5%, except beside narrow peaks and in dips. Those at the Fermi level are averaged over about 0.1 eV, so beside a steep edge they take in its tail.", "The rest of the states lies in shells that aren't named, such as most elements' outer s, or in no orbital, as between the atoms. Most metals' empty p shells aren't projected on, so their neighbours' counts and shares take in part of that weight.", "These states are calculated without spin–orbit coupling, which would split Ir 5d.", "The remaining notes are on the crystal's structure and ground state.", "r²SCAN puts the magnetic metals Cr, Fe and Co too low in energy beside many of their compounds, so one that has been made can seem unstable, most of all where that element is among its competing phases.", "A non-collinear magnetic order, of which none was calculated, may be lower.", "r²SCAN can give a metal moments that are too large, or that the real one lacks, and can choose the wrong order."], "caution": "The crystal's structure or ground state is in some doubt; see the notes after the results.", "structure": {"cell": {"a": 4.305, "b": 9.38, "c": 5.403}, "sites": [["Cr", "4b", 0.25, 0.1675, 0], ["Rh", "4b", 0.25, 0.4164, 0.2524], ["Ir", "4b", 0.25, 0.1685, 0.5008], ["Ir", "4b", 0.25, 0.4156, 0.7469]], "relaxed_in": "r²SCAN", "starting_structure": "a calculated one from the Open Quantum Materials Database"}, "values": {"filled_shells": {"Cr 3d": {"electrons_per_atom": 5.0, "centre_eV": -2.54, "lower_mark_eV": -5.7, "upper_mark_eV": -0.6}, "Rh 4d": {"electrons_per_atom": 8.2, "centre_eV": -3.37, "lower_mark_eV": -5.9, "upper_mark_eV": -1.0}, "Ir 5d": {"electrons_per_atom": 7.8, "centre_eV": -3.84, "lower_mark_eV": -6.3, "upper_mark_eV": -1.1}}, "states_at_the_fermi_level_per_eV_per_atom": 0.85, "mean_states_per_eV_per_atom_in_ranges_from_the_fermi_level": {"−1.5 to 0 eV": 0.94, "−0.3 to 0 eV": 0.85, "0 to 0.3 eV": 0.9, "0 to 1.5 eV": 1.0}, "shares_at_the_fermi_level_percent": {"Ir 5d": 40, "Cr 3d": 30, "Rh 4d": 24, "the rest": 6}, "states_at_the_fermi_level_per_eV_per_atom_of_its_element": {"Cr 3d": 1.02, "Rh 4d": 0.81, "Ir 5d": 0.68}}, "ground_state": {"method": "r²SCAN", "program": "our DFT code", "energy_above_hull_meV_per_atom": 34, "magnetic_order": "antiferromagnetic", "kind_of_order_is_decided_in_this_method": false}, "notes_on_the_results": {"notes": ["Within 1.5 eV of the Fermi level the density of states, per eV and atom and averaged over about 0.1 eV, is highest (1.31) at +0.55 eV. Within 1.5 eV of the Fermi level it is lowest (0.63) at −0.45 eV.", "The remaining notes are on the crystal's structure and ground state.", "The magnetic order is undecided, since the lowest states are too close to rank with confidence.", "In its magnetic order, a distortion shifts atoms by up to 0.02 Å, which is averaged out in the structure that is given."]}, "run_times": {"this_property": ["Our DFT code, r²SCAN single point with density of states (16 atoms, 256 k-points, 1,568-point k-mesh for the density of states, spin-polarised): 3.3 min on 16 vCPUs (AMD EPYC)."]}}